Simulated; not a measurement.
{"formula": "GdV(PO4)2", "space_group": "C2", "property": "refractive index and optical absorption", "method": {"name": "r²SCAN+U by independent particles, moved to HSE06's gap, without excitons, local fields, phonons or spin–orbit coupling", "program": "dft", "known_error": "We have no test on magnets, and in our tests on 54 other crystals with direct gaps over 1.2 eV, it missed the refractive index measured below the gap by 3% on average."}, "notes": ["In a magnet one shift for all transitions is crude, and those within an ion's own shell, which colour many such crystals, are missing. r²SCAN+U misplaces the f levels of Gd, so the transitions from or to them are unreliable.", "The onsets share the error of HSE06's gap. In our tests on 44 magnetic insulators of 3d metals, HSE06 missed the measured gap, mostly an edge of absorption, by 0.7 eV on average, and was usually too wide.", "The remaining notes are on the crystal's structure and ground state.", "In our tests on oxides, the gap in r²SCAN with a U missed measured ones by 0.5 eV on average, and was about as often too wide as too narrow.", "r²SCAN+U can choose the wrong magnetic order, or give one to a crystal that really has none."], "caution": "Some of these results are doubtful; see the notes after them.", "structure": {"cell": {"a": 7.796, "b": 5.219, "c": 7.044, "beta": 92.73}, "sites": [["Gd", "2a", 0, 0, 0], ["V", "2b", 0, 0.9511, 0.5], ["P", "4c", 0.134, 0.4455, 0.2704], ["O", "4c", 0.0047, 0.2206, 0.2905], ["O", "4c", 0.0406, 0.7072, 0.2652], ["O", "4c", 0.2118, 0.3939, 0.0776], ["O", "4c", 0.2418, 0.9378, 0.5578]], "relaxed_in": "r²SCAN+U (U = 1 eV on V)", "starting_structure": "a calculated one from the Alexandria database"}, "values": {"refractive_index_at_long_wavelengths": 1.77, "electronic_permittivity": 3.12, "refractive_index_at_589_nm": 1.79, "refractive_index_at_589_nm_by_polarisation": {"along b": 1.75, "at 30° from c": 1.78, "at 33° from a": 1.84}, "birefringence_at_long_wavelengths": 0.082, "birefringence_at_589_nm": 0.093, "abbe_number": 49, "onset_of_direct_absorption_at_1_per_μm_eV": 4.99, "onset_above_band_gap_eV": 1.52, "onset_of_direct_absorption_at_10_per_μm_eV": 5.51, "direct_absorption_at_589_nm_per_μm": 0, "efficiency_of_an_ideal_solar_cell_0.5_μm_thick_by_direct_absorption_percent": 0.2}, "ground_state": {"method": "r²SCAN+U", "program": "dft", "energy_above_hull_meV_per_atom": 32, "magnetic_order": "antiferromagnetic", "kind_of_order_is_decided_in_this_method": false}, "notes_on_the_results": {"notes": ["Every transition is moved up by 1.73 eV, which makes the least direct gap 3.50 eV, as in HSE06. The band gap in HSE06 is 3.48 eV, and without phonons nothing is absorbed between the two.", "The transition across r²SCAN+U's least direct gap is forbidden or nearly so: its Kane energy 2|p|²/m is under 0.01 eV. No transition at that point up to 3.0 eV higher has a mean Kane energy of 1 eV.", "Direct absorption that is under 1 per μm, but can still matter in a thick piece, begins at the least direct gap of 3.50 eV.", "Some polarisation reaches 1 per μm at 3.56 eV, but from 4.08 to 4.57 eV none does, and only at 5.44 eV do they all. The first polarisation lies at 20° from a and the last at 8° from c, 80° apart. In between, the strongest absorption falls back to 0.00 per μm, at 3.81 eV.", "Up to 10 eV, the mean ε₂, smoothed by 0.1 eV, has peaks of 1.1 at 5.7 eV and 1.2 at 7.0 eV.", "A weaker band lies below the main absorption, and the onset at 1 per μm may be either's.", "The remaining notes are on the crystal's structure and ground state.", "The magnetic order is undecided, since the lowest states are too close to rank with confidence.", "The gap depends on the order: in r²SCAN+U and on the same k-points, another state, with a net moment of 5.0 μB per formula unit, has a gap that is 0.05 eV narrower."]}, "run_times": {"this_property": ["HSE06 single point with band energies (24 atoms, 30 k-points, bands at 8 k-points, spin-polarised): 1.9 min on 16 vCPUs (Intel Xeon).", "r²SCAN+U single point with independent-particle optics (24 atoms, 144 k-points, 72-point k-mesh for the optics, 188 bands, k·p interpolation between the k-points, spin-polarised): 4.5 min on 16 vCPUs (Intel Xeon).", "r²SCAN+U single point with independent-particle optics (24 atoms, 144 k-points, 1 k-point for the optics, 67 empty bands, spin-polarised): 3.0 min on 16 vCPUs (Intel Xeon).", "Together these used 2.5 vCPU-hours."]}}